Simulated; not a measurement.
{"material": "amorphous SiO₂/largely crystalline HfO₂ with an oxide layer of 75% Gd and 25% Ca", "family": "dipole layers between amorphous silica and largely crystalline hafnia", "design": {"dopant": "Gd", "codopant": "Ca", "share": 25}, "added_cations_1e14_per_cm2": {"Ca": 1.81, "Gd": 5.44}, "method": "Learned potentials made this structure. NEP89 quenched the two films, and PET-MAD relaxed them, and then, with every mass set to 25 u, melted the middle of the stack at 5000 K, held it at 3200 K for 4.5 ps, cooled it to 1400 K in 9 ps and then to 100 K, and relaxed it. r²SCAN in VASP at 420 eV (PAW, Γ point, dipole correction) then relaxed it for up to 12 steps, towards 0.12 eV/Å. Atoms tagged 0 stayed where the potentials put them, and those tagged 2 moved as one body. A threshold shift is the vacuum step of a blank, which is the same stack with a layer of HfO₂, less this stack's. The learned potential is poor for open 4f shells, so it melted Y in place of Gd, and only the DFT relaxation tells the two apart. There Gd is trivalent, with its 4f electrons held in the core, so their levels are left out of the gap. Our DFT code has no PAW file of Eu, Gd or Yb with 4f in the core, so VASP calculated these cells. The undoped ones are our DFT code's.", "check_against_measurements": "This method missed its check: for six elements, differences between mean shifts were 0.32 V off, where 0.25 was allowed and predicting no change gives 0.44. That supports a large change's direction, and not its size. The other quantities are unchecked. No measured shift was compared for Ca. Measured with Gd alone, in other stacks: about −0.35 V from a cap of unknown dose, though +0.11 V without the gate's silicon overlayer (Caraveo-Frescas et al., Applied Physics Letters, 2012).", "limits": "There is no silicon channel, gate metal or fixed charge, and the layer was put at the interface by hand. The potentials have no explicit long-range electrostatics. PET-MAD's energies favour large dipoles more than r²SCAN's do, so it probably exaggerates differences between layers. The slab's free faces can set its gap. The melt's height is fixed by an assumed volume for each oxide, which the added thickness mostly repeats.", "note": "This is one small glass. Its step scatters from glass to glass by 0.6 to 1.2 V, depending on the layer, so only the mean of many is a prediction. A state's shares are of its weight inside VASP's PAW spheres, and another division would give other shares.", "zero_of_the_shifts": "The blank only adds HfO₂ to HfO₂, which should shift nothing, yet its vacuum step lies 0.26 ± 0.05 V from that of the stack with no layer, for an unknown cause. So the zero of these shifts is unsure by about that much, and those from the blank were mostly more negative than the measured ones.", "threshold_shift_of_all_cells_V": {"mean": -0.67, "standard_error": 0.079, "cells": 127, "mean_from_the_stack_with_no_layer": -0.409}, "r2SCAN": {"vacuum_step_hafnia_less_silica_eV": -0.879, "slab_gap_eV": 4.092, "highest_filled_state_shares": {"O": 0.91, "Si": 0.0, "Hf": 0.05, "Gd": 0.04, "Ca": 0.0}, "lowest_empty_state_shares": {"O": 0.15, "Si": 0.0, "Hf": 0.82, "Gd": 0.02, "Ca": 0.0}, "threshold_shift_V": -0.148, "largest_force_left_eV_per_angstrom": 0.201, "dopants": {"Ca": {"effective_coordination_number": 4.99, "oxygen_bond_angstrom": 2.369, "share_of_its_oxygens_on_Si": 0.42, "share_of_its_oxygens_on_Hf": 0.67}, "Gd": {"effective_coordination_number": 5.58, "oxygen_bond_angstrom": 2.316, "share_of_its_oxygens_on_Si": 0.67, "share_of_its_oxygens_on_Hf": 0.48}}, "Si_O_Si_bridges": 40, "oxygens_on_one_Si": 16, "O_O_bonds": 0}, "structure_from_the_learned_potentials": {"cell_angstrom": [10.5, 10.5, 29.0], "elements": "O Si O Si O O O O O O Si O Si O O O O Si O Si O O O Si O O Si O O O O Si Si Si O O Si O Si O O O O O O O Si Si Si O Si O Si Si O Si O O O O Si O Si Si O O O O O O Si O O Hf O O O O O O O Hf O O Hf O O Hf Hf Hf Hf O O O O O Hf O O O O O Hf O Hf Hf Hf O Hf O Hf Hf O O O Hf O Hf Hf O O O O Hf O O O O O O Hf O O Hf O O Hf O O Hf Hf O O O Gd Ca O O Gd Gd O O Gd O O O O Gd O Ca Gd O O", "tags": "1000110001011011010110111001100111110001110011100010011110000100000001001121121222111222111222112121122121211221121121122122122221122211211222111111111111111111111", "positions_angstrom": [[3.552, 3.336, 12.042], [8.499, 0.38, 6.589], [6.005, 5.307, 8.181], [9.253, 5.872, 7.124], [6.463, 5.257, 12.623], [6.713, 3.811, 10.302], [2.183, 1.842, 8.369], [8.112, 10.235, 8.032], [0.698, 2.908, 6.449], [6.342, 8.869, 9.359], [9.8, 2.844, 7.296], [10.191, 6.239, 10.78], [1.012, 1.907, 9.478], [5.594, 0.103, 7.562], [4.447, 3.066, 14.373], [9.091, 0.623, 11.842], [1.512, 9.627, 8.038], [6.369, 7.948, 10.668], [10.091, 1.973, 8.633], [9.206, 7.285, 9.971], [4.162, 3.981, 9.595], [7.318, 10.379, 5.577], [6.591, 0.836, 10.014], [2.983, 4.006, 10.665], [3.362, 7.687, 12.526], [7.854, 5.862, 6.291], [1.434, 7.113, 6.274], [0.442, 9.452, 12.507], [2.744, 8.197, 10.014], [1.994, 0.681, 6.009], [9.397, 4.352, 7.662], [10.4, 9.461, 14.105], [10.174, 10.127, 11.176], [3.649, 2.159, 13.244], [0.462, 4.504, 12.988], [6.473, 8.731, 12.1], [5.011, 2.874, 6.374], [5.503, 6.865, 6.073], [4.252, 7.87, 6.081], [7.73, 7.036, 10.602], [10.427, 0.517, 14.578], [0.811, 0.623, 10.48], [9.069, 6.907, 8.387], [4.816, 9.271, 5.365], [9.697, 8.846, 10.269], [2.817, 5.607, 11.048], [7.166, 4.029, 11.85], [2.5, 8.381, 8.43], [2.096, 2.129, 6.765], [8.59, 2.023, 6.566], [3.472, 7.134, 11.026], [5.71, 4.23, 5.793], [5.738, 3.947, 9.057], [9.875, 5.336, 12.109], [8.813, 4.129, 11.723], [7.886, 9.905, 15.43], [1.55, 3.234, 10.335], [1.685, 7.072, 7.894], [0.053, 6.23, 6.156], [9.991, 10.393, 6.283], [1.025, 9.971, 6.508], [5.041, 6.982, 10.623], [6.66, 10.376, 8.744], [6.28, 5.552, 6.58], [3.852, 8.416, 7.548], [5.303, 1.534, 5.492], [3.381, 3.003, 6.34], [5.571, 2.79, 7.918], [1.128, 8.597, 5.68], [5.9, 4.055, 16.895], [5.718, 0.02, 5.939], [2.946, 6.941, 5.589], [2.33, 2.556, 16.129], [4.888, 9.932, 16.574], [6.354, 9.224, 21.815], [6.282, 6.283, 18.253], [9.21, 6.289, 13.256], [6.352, 3.978, 21.816], [6.906, 2.682, 12.722], [8.105, 3.652, 23.627], [8.104, 8.903, 23.628], [4.602, 5.092, 22.11], [6.482, 9.031, 15.477], [2.601, 2.915, 18.902], [9.713, 2.99, 19.278], [9.853, 9.226, 21.811], [1.111, 1.209, 23.574], [8.103, 10.34, 22.101], [9.676, 5.276, 15.041], [9.774, 9.927, 18.57], [5.043, 6.1, 16.735], [9.856, 1.251, 21.62], [4.605, 1.209, 23.574], [2.85, 3.979, 21.817], [1.462, 6.57, 18.531], [1.137, 10.431, 19.934], [4.605, 10.339, 22.102], [4.539, 0.136, 20.084], [1.101, 3.649, 23.635], [8.03, 6.057, 15.577], [0.849, 4.649, 20.059], [6.354, 6.502, 21.625], [2.853, 7.755, 23.206], [8.146, 5.199, 19.972], [2.853, 2.502, 23.202], [4.022, 2.719, 17.038], [9.854, 2.505, 23.202], [2.121, 1.571, 13.415], [1.718, 7.608, 16.769], [1.099, 8.902, 23.629], [1.103, 5.09, 22.109], [9.97, 6.098, 19.293], [9.062, 3.35, 14.782], [2.856, 1.256, 21.614], [9.729, 4.503, 18.034], [2.72, 4.911, 19.198], [4.599, 3.65, 23.63], [6.388, 4.309, 18.991], [2.773, 0.989, 19.547], [9.856, 3.974, 21.816], [8.096, 1.212, 23.572], [5.242, 2.514, 18.879], [1.11, 6.462, 23.578], [1.102, 10.342, 22.101], [5.274, 6.348, 14.828], [2.858, 6.505, 21.622], [2.852, 9.23, 21.82], [9.853, 6.501, 21.625], [8.105, 6.461, 23.58], [3.775, 7.764, 16.882], [6.355, 0.906, 19.432], [6.352, 1.252, 21.616], [4.605, 8.899, 23.628], [6.354, 7.753, 23.206], [1.142, 8.717, 14.803], [3.5, 4.897, 17.328], [9.854, 7.758, 23.204], [4.611, 4.958, 19.94], [0.732, 6.177, 15.863], [6.351, 2.504, 23.2], [8.105, 5.091, 22.107], [4.604, 6.459, 23.584], [3.357, 10.049, 15.243], [7.757, 2.63, 19.241], [1.562, 0.636, 16.15], [6.957, 7.971, 19.582], [0.856, 9.284, 17.427], [7.539, 0.718, 14.532], [10.241, 2.322, 13.26], [6.759, 2.733, 15.026], [8.862, 8.938, 14.393], [3.364, 0.581, 17.668], [6.745, 0.531, 12.122], [10.285, 1.458, 18.233], [5.45, 1.352, 16.281], [9.26, 7.918, 18.934], [4.488, 0.823, 12.768], [2.84, 9.71, 13.245], [6.03, 9.797, 18.242], [4.191, 5.236, 13.315], [7.134, 7.112, 13.918], [8.116, 10.326, 19.906], [8.632, 10.052, 16.858]]}, "structure_after_r2SCAN": {"cell_angstrom": [10.5, 10.5, 29.0], "elements": "O Si O Si O O O O O O Si O Si O O O O Si O Si O O O Si O O Si O O O O Si Si Si O O Si O Si O O O O O O O Si Si Si O Si O Si Si O Si O O O O Si O Si Si O O O O O O Si O O Hf O O O O O O O Hf O O Hf O O Hf Hf Hf Hf O O O O O Hf O O O O O Hf O Hf Hf Hf O Hf O Hf Hf O O O Hf O Hf Hf O O O O Hf O O O O O O Hf O O Hf O O Hf O O Hf Hf O O O Gd Ca O O Gd Gd O O Gd O O O O Gd O Ca Gd O O", "tags": "1000110001011011010110111001100111110001110011100010011110000100000001001121121222111222111222112121122121211221121121122122122221122211211222111111111111111111111", "positions_angstrom": [[3.505, 3.421, 12.048], [8.499, 0.38, 6.589], [6.005, 5.307, 8.181], [9.253, 5.872, 7.124], [6.432, 5.284, 12.616], [6.737, 3.862, 10.28], [2.183, 1.842, 8.369], [8.112, 10.235, 8.032], [0.698, 2.908, 6.449], [6.331, 8.879, 9.337], [9.8, 2.844, 7.296], [10.193, 6.37, 10.862], [1.013, 1.913, 9.468], [5.594, 0.103, 7.562], [4.503, 3.023, 14.33], [9.058, 0.649, 11.677], [1.512, 9.627, 8.038], [6.338, 7.951, 10.64], [10.091, 1.973, 8.633], [9.202, 7.315, 9.969], [4.177, 3.947, 9.605], [7.318, 10.379, 5.577], [6.575, 0.897, 9.949], [2.952, 4.016, 10.636], [3.345, 7.585, 12.485], [7.854, 5.862, 6.291], [1.434, 7.113, 6.274], [0.399, 9.436, 12.367], [2.756, 8.248, 10.016], [1.994, 0.681, 6.009], [9.397, 4.352, 7.662], [10.41, 9.567, 13.958], [10.153, 10.152, 11.061], [3.657, 2.194, 13.171], [0.597, 4.445, 12.757], [6.374, 8.764, 12.051], [5.011, 2.874, 6.374], [5.503, 6.865, 6.073], [4.252, 7.87, 6.081], [7.726, 7.081, 10.626], [10.344, 0.633, 14.36], [0.857, 0.612, 10.439], [9.069, 6.907, 8.387], [4.816, 9.271, 5.365], [9.667, 8.891, 10.142], [2.763, 5.626, 10.893], [7.192, 4.109, 11.822], [2.5, 8.381, 8.43], [2.096, 2.129, 6.765], [8.59, 2.023, 6.566], [3.461, 7.104, 10.965], [5.71, 4.23, 5.793], [5.738, 3.947, 9.057], [9.947, 5.412, 12.186], [8.827, 4.266, 11.714], [7.917, 10.037, 15.29], [1.542, 3.24, 10.292], [1.685, 7.072, 7.894], [0.053, 6.23, 6.156], [9.991, 10.393, 6.283], [1.025, 9.971, 6.508], [5.029, 6.969, 10.552], [6.66, 10.376, 8.744], [6.28, 5.552, 6.58], [3.852, 8.416, 7.548], [5.303, 1.534, 5.492], [3.381, 3.003, 6.34], [5.571, 2.79, 7.918], [1.128, 8.597, 5.68], [5.799, 4.242, 16.724], [5.718, 0.02, 5.939], [2.946, 6.941, 5.589], [2.334, 2.842, 15.909], [4.901, 10.024, 16.379], [6.274, 9.311, 21.425], [6.263, 6.415, 18.109], [9.282, 6.24, 13.417], [6.271, 4.064, 21.427], [7.047, 2.737, 12.674], [8.024, 3.738, 23.238], [8.024, 8.989, 23.238], [4.522, 5.178, 21.72], [6.516, 9.163, 15.344], [2.604, 3.112, 18.602], [9.577, 3.347, 18.952], [9.772, 9.312, 21.422], [1.03, 1.296, 23.185], [8.022, 10.427, 21.712], [9.536, 5.384, 15.433], [9.8, 10.231, 18.358], [5.027, 6.322, 16.595], [9.776, 1.337, 21.231], [4.524, 1.296, 23.184], [2.77, 4.065, 21.427], [1.41, 6.834, 18.334], [1.095, 10.554, 19.59], [4.524, 10.426, 21.713], [4.452, 0.305, 19.712], [1.021, 3.736, 23.245], [7.878, 6.254, 15.682], [0.731, 4.789, 19.66], [6.273, 6.588, 21.235], [2.772, 7.842, 22.817], [8.22, 5.197, 19.605], [2.772, 2.589, 22.812], [4.017, 2.911, 16.829], [9.773, 2.591, 22.813], [2.158, 1.569, 13.411], [1.708, 7.901, 16.579], [1.018, 8.989, 23.239], [1.023, 5.176, 21.72], [9.964, 6.392, 18.972], [9.019, 3.526, 14.787], [2.775, 1.342, 21.225], [9.694, 4.822, 17.54], [2.645, 5.104, 18.893], [4.518, 3.736, 23.241], [6.308, 4.443, 18.773], [2.712, 1.175, 19.189], [9.776, 4.061, 21.426], [8.016, 1.299, 23.182], [5.144, 2.715, 18.712], [1.029, 6.548, 23.189], [1.022, 10.428, 21.712], [5.228, 6.536, 14.698], [2.777, 6.592, 21.233], [2.771, 9.316, 21.43], [9.772, 6.588, 21.235], [8.025, 6.548, 23.19], [3.786, 8.017, 16.729], [6.282, 1.054, 19.012], [6.271, 1.338, 21.226], [4.524, 8.985, 23.238], [6.274, 7.84, 22.817], [1.257, 8.951, 14.621], [3.428, 5.162, 17.066], [9.773, 7.844, 22.814], [4.506, 5.13, 19.622], [0.63, 6.536, 15.732], [6.271, 2.59, 22.81], [8.025, 5.178, 21.718], [4.523, 6.545, 23.194], [3.536, 10.178, 14.926], [7.675, 2.78, 18.805], [1.674, 0.862, 15.699], [6.944, 8.183, 19.273], [0.825, 9.566, 17.142], [7.56, 0.819, 14.359], [9.991, 2.485, 13.104], [6.8, 2.838, 14.983], [8.904, 9.01, 14.33], [3.35, 0.783, 17.335], [6.723, 0.577, 12.063], [10.254, 1.768, 18.093], [5.614, 1.456, 16.372], [9.271, 8.167, 18.652], [4.48, 0.92, 12.537], [2.877, 9.729, 12.962], [5.966, 9.801, 18.046], [4.111, 5.312, 13.311], [7.175, 7.18, 13.823], [8.038, 10.505, 19.58], [8.612, 10.329, 16.707]]}, "run_times": ["melt and quench of 2 cells with the learned potential PET-MAD, 64 runs (163 atoms): 2,271 to 5,568 s each on 4 vCPUs (AMD EPYC, Intel Xeon).", "r²SCAN relaxation in VASP, 127 runs (163 atoms): 936 to 10,244 s each on 16 vCPUs (AMD EPYC, Intel Xeon).", "HSE06 single point in VASP, 4 runs (163 atoms): 1,462 to 2,427 s each on 16 vCPUs (AMD EPYC, Intel Xeon)."]}